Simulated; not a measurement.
{"material": "amorphous SiO₂/largely crystalline HfO₂ with an oxide layer of 75% Y and 25% Ge", "family": "dipole layers between amorphous silica and largely crystalline hafnia", "design": {"dopant": "Y", "codopant": "Ge", "share": 25}, "added_cations_1e14_per_cm2": {"Ge": 1.81, "Y": 5.44}, "method": "Learned potentials made this structure. NEP89 quenched the two films, and PET-MAD relaxed them, and then, with every mass set to 25 u, melted the middle of the stack at 5000 K, held it at 3200 K for 4.5 ps, cooled it to 1400 K in 9 ps and then to 100 K, and relaxed it. r²SCAN at 500 eV (PAW, Γ point, dipole correction) then relaxed it for up to 12 steps, towards 0.12 eV/Å. Atoms tagged 0 stayed where the potentials put them, and those tagged 2 moved as one body. The undoped stacks' and crystalline oxides' values were calculated beforehand in the DFT code, with the same PAW files. A threshold shift is the vacuum step of a blank, which is the same stack with a layer of HfO₂, less this stack's.", "check_against_measurements": "This method missed its check: for six elements, differences between mean shifts were 0.32 V off, where 0.25 was allowed and predicting no change gives 0.44. That supports a large change's direction, and not its size. The other quantities are unchecked. No measured shift was compared for Ge. Measured with Y alone, in other stacks: −0.14 V for 0.1 nm of its oxide, and −0.22 V for 0.7 nm (Zheng et al., IEEE Transactions on Electron Devices, 2022).", "limits": "There is no silicon channel, gate metal or fixed charge, and the layer was put at the interface by hand. The potentials have no explicit long-range electrostatics. PET-MAD's energies favour large dipoles more than r²SCAN's do, so it probably exaggerates differences between layers. The slab's free faces can set its gap. The melt's height is fixed by an assumed volume for each oxide, which the added thickness mostly repeats.", "note": "This is one small glass. Its step scatters from glass to glass by 0.6 to 1.2 V, depending on the layer, so only the mean of many is a prediction. A state's shares are as the DFT code divides it among the atoms, and another division would give other shares.", "zero_of_the_shifts": "The blank only adds HfO₂ to HfO₂, which should shift nothing, yet its vacuum step lies 0.26 ± 0.05 V from that of the stack with no layer, for an unknown cause. So the zero of these shifts is unsure by about that much, and those from the blank were mostly more negative than the measured ones.", "threshold_shift_of_all_cells_V": {"mean": -0.322, "standard_error": 0.075, "cells": 128, "mean_from_the_stack_with_no_layer": -0.057}, "r2SCAN": {"vacuum_step_hafnia_less_silica_eV": 0.004, "slab_gap_eV": 3.718, "highest_filled_state_shares": {"O": 0.96, "Si": 0.0, "Hf": 0.04, "Y": 0.0, "Ge": 0.0}, "lowest_empty_state_shares": {"O": 0.63, "Si": 0.09, "Hf": 0.08, "Y": 0.1, "Ge": 0.11}, "threshold_shift_V": -0.888, "largest_force_left_eV_per_angstrom": 0.065, "dopants": {"Ge": {"effective_coordination_number": 4.37, "oxygen_bond_angstrom": 1.796, "share_of_its_oxygens_on_Si": 0.33, "share_of_its_oxygens_on_Hf": 0.44}, "Y": {"effective_coordination_number": 5.07, "oxygen_bond_angstrom": 2.262, "share_of_its_oxygens_on_Si": 0.48, "share_of_its_oxygens_on_Hf": 0.56}}, "Si_O_Si_bridges": 41, "oxygens_on_one_Si": 14, "O_O_bonds": 0}, "structure_from_the_learned_potentials": {"cell_angstrom": [10.5, 10.5, 29.0], "elements": "O Si O O O O Si O O O Si O O Si O O Si Si Si O O Si O O O Si Si O Si O O O Si O O Si Si O O Si O Si O Si O O O O Si Si O O Si O O Si O O Si O O O O O O O Si O O O Si O O O Hf O O O O O Hf O O Hf O O Hf O O O Hf O O O Hf O O O Hf O Hf O O O O O O O O O O O Hf O O Hf Hf Hf O O Hf O O Hf Hf Hf Hf Hf Hf Hf O O O Hf Hf Hf O O O O O O Hf O O O O Y Y O O O Y Y Y Ge O O O O O O Ge O Y", "tags": "010010001011001101110100101100110100100110001000000100100001011101101111112212221112112212212112212111222112122222112122222121222111111121111212111111111111111111111", "positions_angstrom": [[7.891, 5.193, 6.293], [9.218, 1.57, 10.65], [6.822, 0.282, 8.023], [1.609, 0.13, 7.974], [2.175, 0.773, 10.105], [0.536, 1.276, 5.852], [8.693, 3.921, 6.958], [8.406, 7.182, 7.995], [3.177, 9.585, 11.739], [0.491, 7.145, 7.887], [8.294, 5.108, 9.793], [7.89, 1.901, 9.803], [2.058, 3.404, 5.344], [9.74, 7.282, 8.933], [8.75, 8.195, 12.246], [2.759, 8.534, 9.279], [4.563, 2.6, 8.232], [9.713, 9.146, 11.363], [1.967, 5.277, 11.386], [4.61, 6.933, 9.976], [5.439, 8.671, 7.727], [7.632, 2.311, 15.116], [3.94, 5.146, 5.205], [1.858, 6.798, 5.614], [2.205, 5.905, 9.86], [4.308, 0.776, 5.903], [6.152, 7.102, 10.325], [6.717, 2.682, 13.828], [6.03, 9.64, 8.877], [7.02, 7.79, 5.82], [7.282, 7.629, 14.376], [3.938, 1.743, 12.305], [7.302, 1.797, 8.289], [9.934, 8.625, 9.824], [4.41, 7.724, 5.459], [0.564, 7.515, 6.291], [7.237, 8.23, 12.869], [9.622, 7.086, 5.663], [4.414, 2.258, 5.155], [4.027, 3.088, 11.346], [9.245, 2.309, 15.148], [1.221, 1.483, 8.776], [6.127, 2.892, 8.33], [3.434, 6.524, 5.941], [6.876, 5.846, 9.606], [3.928, 3.719, 7.278], [5.436, 10.142, 5.546], [4.317, 1.161, 7.495], [8.194, 6.815, 6.414], [3.628, 3.622, 5.689], [8.135, 2.38, 7.005], [0.412, 5.05, 11.853], [0.884, 2.815, 6.273], [3.536, 6.479, 7.551], [10.326, 1.696, 9.47], [1.424, 10.497, 6.352], [8.848, 4.271, 8.518], [2.868, 0.084, 5.615], [5.616, 8.594, 6.11], [8.158, 4.318, 11.193], [0.703, 9.109, 6.033], [6.446, 7.017, 11.957], [2.519, 3.737, 11.462], [4.764, 10.253, 9.711], [10.112, 3.799, 6.184], [4.05, 2.675, 9.747], [3.23, 6.952, 9.115], [1.507, 2.741, 7.789], [2.594, 6.3, 12.42], [6.764, 8.572, 9.876], [3.229, 9.856, 10.145], [9.508, 6.151, 10.027], [4.758, 8.659, 19.463], [8.244, 0.684, 17.954], [10.12, 0.604, 22.316], [8.372, 9.988, 22.029], [9.911, 0.634, 19.999], [6.62, 9.666, 23.841], [8.371, 7.265, 21.837], [8.368, 2.015, 21.83], [2.353, 2.579, 16.857], [2.274, 9.949, 14.394], [9.014, 0.094, 11.205], [4.869, 8.519, 23.418], [0.815, 4.112, 16.248], [10.106, 6.076, 20.093], [1.369, 8.52, 23.422], [1.369, 4.742, 22.032], [8.725, 4.747, 13.739], [4.869, 9.989, 22.026], [8.369, 3.266, 23.416], [0.312, 1.949, 17.455], [8.37, 4.74, 22.029], [0.567, 9.357, 12.208], [8.456, 5.282, 19.312], [3.121, 1.973, 23.785], [3.124, 7.225, 23.794], [0.498, 6.894, 15.053], [6.62, 5.854, 22.32], [3.304, 0.75, 20.16], [6.646, 10.307, 17.083], [9.805, 9.058, 17.106], [4.867, 4.741, 22.03], [6.616, 7.226, 23.789], [6.619, 1.974, 23.783], [3.073, 6.17, 20.156], [6.446, 3.216, 19.119], [4.866, 7.266, 21.834], [1.43, 9.037, 19.206], [4.867, 2.015, 21.829], [10.116, 1.972, 23.788], [1.369, 9.99, 22.029], [3.119, 0.604, 22.314], [1.366, 7.268, 21.839], [2.14, 0.354, 17.335], [8.226, 1.76, 19.674], [8.371, 8.518, 23.42], [5.173, 7.458, 15.902], [3.118, 9.666, 23.842], [1.366, 2.017, 21.832], [4.868, 3.266, 23.415], [10.121, 9.665, 23.845], [10.117, 7.223, 23.798], [1.323, 7.076, 19.652], [10.119, 5.856, 22.323], [1.956, 5.857, 16.043], [1.368, 3.268, 23.418], [6.621, 0.603, 22.314], [3.118, 5.856, 22.322], [3.335, 9.82, 18.779], [6.834, 8.361, 16.924], [7.35, 3.311, 16.389], [6.57, 0.779, 20.226], [9.557, 3.414, 16.814], [4.919, 6.798, 19.652], [4.945, 1.95, 19.642], [6.619, 4.414, 23.843], [6.708, 5.954, 20.091], [4.948, 6.314, 17.687], [9.134, 3.458, 18.942], [3.298, 4.25, 16.094], [10.119, 4.413, 23.845], [0.085, 10.493, 18.16], [3.117, 4.414, 23.845], [5.043, 0.539, 18.052], [9.808, 2.414, 11.934], [4.998, 9.682, 15.222], [1.952, 0.672, 12.497], [6.511, 4.92, 13.278], [1.569, 6.433, 17.843], [7.042, 0.796, 15.394], [5.754, 5.617, 15.268], [5.327, 4.234, 17.005], [8.968, 7.412, 16.008], [1.837, 7.913, 13.521], [3.302, 10.193, 15.82], [5.155, 4.085, 11.841], [6.529, 9.639, 12.698], [3.611, 8.82, 16.982], [3.52, 1.495, 15.545], [8.779, 5.613, 17.408], [3.311, 7.065, 15.097], [9.524, 4.156, 12.347], [3.694, 2.936, 18.297], [5.493, 0.702, 13.627]]}, "structure_after_r2SCAN": {"cell_angstrom": [10.5, 10.5, 29.0], "elements": "O Si O O O O Si O O O Si O O Si O O Si Si Si O O Si O O O Si Si O Si O O O Si O O Si Si O O Si O Si O Si O O O O Si Si O O Si O O Si O O Si O O O O O O O Si O O O Si O O O Hf O O O O O Hf O O Hf O O Hf O O O Hf O O O Hf O O O Hf O Hf O O O O O O O O O O O Hf O O Hf Hf Hf O O Hf O O Hf Hf Hf Hf Hf Hf Hf O O O Hf Hf Hf O O O O O O Hf O O O O Y Y O O O Y Y Y Ge O O O O O O Ge O Y", "tags": "010010001011001101110100101100110100100110001000000100100001011101101111112212221112112212212112212111222112122222112122222121222111111121111212111111111111111111111", "positions_angstrom": [[7.891, 5.193, 6.293], [9.236, 1.599, 10.622], [6.822, 0.282, 8.023], [1.609, 0.13, 7.974], [2.16, 0.772, 10.093], [0.536, 1.276, 5.852], [8.693, 3.921, 6.958], [8.406, 7.182, 7.995], [3.176, 9.576, 11.706], [0.491, 7.145, 7.887], [8.308, 5.11, 9.791], [7.881, 1.917, 9.807], [2.058, 3.404, 5.344], [9.74, 7.282, 8.933], [8.764, 8.21, 12.181], [2.747, 8.532, 9.264], [4.563, 2.6, 8.232], [9.733, 9.176, 11.326], [2.009, 5.259, 11.317], [4.614, 6.935, 9.931], [5.439, 8.671, 7.727], [7.789, 2.226, 14.808], [3.94, 5.146, 5.205], [1.858, 6.798, 5.614], [2.195, 5.886, 9.789], [4.308, 0.776, 5.903], [6.156, 7.088, 10.267], [6.879, 2.614, 13.514], [6.03, 9.64, 8.877], [7.02, 7.79, 5.82], [7.266, 7.729, 14.246], [3.91, 1.731, 12.21], [7.302, 1.797, 8.289], [9.923, 8.646, 9.786], [4.41, 7.724, 5.459], [0.564, 7.515, 6.291], [7.222, 8.272, 12.73], [9.622, 7.086, 5.663], [4.414, 2.258, 5.155], [3.982, 3.077, 11.286], [9.402, 2.209, 14.792], [1.221, 1.483, 8.776], [6.127, 2.892, 8.33], [3.434, 6.524, 5.941], [6.881, 5.818, 9.574], [3.928, 3.719, 7.278], [5.436, 10.142, 5.546], [4.317, 1.161, 7.495], [8.194, 6.815, 6.414], [3.628, 3.622, 5.689], [8.135, 2.38, 7.005], [0.464, 5.139, 11.846], [0.884, 2.815, 6.273], [3.536, 6.479, 7.551], [10.29, 1.67, 9.393], [1.424, 10.497, 6.352], [8.848, 4.271, 8.518], [2.868, 0.084, 5.615], [5.616, 8.594, 6.11], [8.211, 4.35, 11.211], [0.703, 9.109, 6.033], [6.464, 7.005, 11.883], [2.462, 3.693, 11.396], [4.758, 10.248, 9.696], [10.112, 3.799, 6.184], [3.991, 2.648, 9.704], [3.223, 6.955, 9.097], [1.507, 2.741, 7.789], [2.774, 6.234, 12.284], [6.786, 8.55, 9.824], [3.217, 9.862, 10.122], [9.523, 6.151, 10.023], [4.934, 8.686, 19.124], [8.478, 0.668, 17.594], [10.313, 0.609, 21.919], [8.566, 9.992, 21.632], [10.109, 0.643, 19.62], [6.814, 9.67, 23.443], [8.564, 7.269, 21.44], [8.561, 2.019, 21.432], [2.532, 2.59, 16.496], [2.281, 9.966, 14.267], [9.05, 0.136, 11.21], [5.062, 8.523, 23.021], [0.989, 4.077, 15.768], [10.289, 6.058, 19.698], [1.562, 8.525, 23.024], [1.562, 4.746, 21.634], [8.838, 4.764, 13.751], [5.062, 9.993, 21.629], [8.562, 3.27, 23.018], [0.488, 1.969, 17.07], [8.563, 4.744, 21.632], [0.6, 9.373, 12.13], [8.632, 5.275, 18.932], [3.314, 1.978, 23.388], [3.317, 7.229, 23.397], [0.685, 6.903, 14.704], [6.813, 5.858, 21.923], [3.476, 0.786, 19.796], [6.823, 10.294, 16.845], [9.997, 9.046, 16.726], [5.06, 4.745, 21.633], [6.809, 7.23, 23.391], [6.812, 1.978, 23.386], [3.264, 6.181, 19.759], [6.61, 3.245, 18.745], [5.059, 7.27, 21.437], [1.58, 9.01, 18.832], [5.06, 2.019, 21.432], [10.309, 1.976, 23.391], [1.562, 9.994, 21.631], [3.312, 0.609, 21.917], [1.559, 7.272, 21.442], [2.322, 0.38, 17.022], [8.429, 1.768, 19.299], [8.564, 8.522, 23.023], [5.362, 7.466, 15.628], [3.311, 9.671, 23.444], [1.559, 2.021, 21.434], [5.061, 3.27, 23.018], [10.314, 9.669, 23.447], [10.31, 7.227, 23.4], [1.5, 7.049, 19.264], [10.312, 5.86, 21.926], [2.138, 5.828, 15.664], [1.561, 3.272, 23.02], [6.814, 0.607, 21.916], [3.311, 5.86, 21.925], [3.479, 9.81, 18.483], [6.961, 8.368, 16.737], [7.516, 3.253, 16.049], [6.763, 0.785, 19.812], [9.73, 3.431, 16.409], [5.111, 6.827, 19.3], [5.123, 1.963, 19.271], [6.812, 4.418, 23.446], [6.898, 5.972, 19.706], [5.103, 6.298, 17.36], [9.3, 3.457, 18.53], [3.487, 4.232, 15.726], [10.312, 4.417, 23.448], [0.248, 10.502, 17.779], [3.31, 4.418, 23.448], [5.18, 0.549, 17.692], [9.909, 2.474, 11.838], [5.096, 9.651, 14.934], [1.929, 0.715, 12.491], [6.585, 4.846, 13.088], [1.721, 6.361, 17.465], [7.168, 0.737, 15.11], [5.919, 5.593, 14.992], [5.504, 4.222, 16.711], [9.183, 7.395, 15.643], [2.071, 7.96, 13.271], [3.443, 10.182, 15.585], [5.126, 4.077, 11.713], [6.514, 9.654, 12.441], [3.741, 8.792, 16.711], [3.698, 1.478, 15.198], [8.969, 5.608, 17.026], [3.505, 7.081, 14.806], [9.618, 4.189, 12.343], [3.872, 2.946, 17.934], [5.533, 0.729, 13.436]]}, "run_times": ["melt and quench of 2 cells with the learned potential PET-MAD, 64 runs (165 atoms): 2,286 to 6,324 s each on 4 vCPUs (AMD EPYC, Intel Xeon).", "r²SCAN relaxation, 128 runs (165 atoms): 93 to 1,275 s each on 16 vCPUs (AMD EPYC, Intel Xeon).", "HSE06 single point, 4 runs (165 atoms): 415 to 929 s each on 16 vCPUs (AMD EPYC, Intel Xeon)."]}